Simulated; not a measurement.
{"formula": "MgCd3O4", "space_group": "P-43m", "property": "point defect", "of": {"defect": "interstitial Cd"}, "method": {"name": "HSE06 supercell at one k-point, with the atoms held where r²SCAN left them after a search in PBEsol, and corrected for its size", "program": "VASP 6.6.1, with our DFT code for the band gap and the permittivities, and pydefect 0.10.1 for the correction"}, "notes": ["Charges from +2 to 0 were calculated, in a supercell of 64 atoms whose images lie 9.9 Å apart. There, at one mean-value k-point, away from Γ, VASP relaxed six defect structures with PBEsol, and then, with r²SCAN, the best at each charge that the defect held. A relaxation stops, often at its first step in the second functional, once it is predicted to gain under 4 meV more in the first or 8 meV in the second, and that gain is counted. One that runs out of steps may have up to 50 meV left. The size correction (after Kumagai and Oba) uses a static permittivity of 9.4.", "Only its likeliest places were calculated, so a lower one may have been missed. Only the nearest neighbours are listed, so longer bonds may be left out.", "A shallow level's depth isn't the hybrid's own, since the model takes its mass and permittivity from the study in r²SCAN.", "The remaining notes are on the crystal's structure and ground state.", "The gap of an oxide of Zn, Cd, In or tetravalent Sn in r²SCAN is often half the real one."], "caution": "Some of these results are doubtful; see the notes after them.", "structure": {"cell": {"a": 4.938}, "sites": [["Mg", "1a", 0, 0, 0], ["Cd", "3c", 0, 0.5, 0.5], ["O", "4e", 0.2315, 0.2315, 0.2315]], "relaxed_in": "r²SCAN", "starting_structure": "a calculated one from the Alexandria database"}, "values": {"host_band_gap_eV": 1.83, "stable_charges": [2, 1, 0], "further_charges_may_be_stable": true, "transition_levels": [{"charges": "+2/+1", "above_valence_band_eV": 1.71, "below_conduction_band_eV": 0.12, "kind": "shallow donor"}, {"charges": "+1/0", "above_valence_band_eV": 1.8, "below_conduction_band_eV": 0.03, "kind": "shallow donor"}]}, "ground_state": {"method": "r²SCAN", "program": "our DFT code", "energy_above_hull_meV_per_atom": 110, "magnetic_order": "none"}, "notes_on_the_results": {"notes": ["VASP then ran HSE06 on two of the defect's structures and on the perfect cell, with the atoms held. Those are the states that were stable in r²SCAN or might become so, and the hybrid hasn't tested any other charge. The valence-band top is the perfect cell's highest level, moved by r²SCAN's step from its k-point to the true top, and the gap of 1.8 eV is HSE06's by our DFT code.", "As the Fermi level rises through the gap, the defect's charge goes from +2 to +1, then 0. (+2/+1) is shallow: no deeper state of its electron was found, and a hydrogen-like model with a calculated band mass of 0.19 free-electron masses binds it by roughly 0.12 eV. (+1/0) is shallow: no deeper state of its electron was found, and a hydrogen-like model with a calculated band mass of 0.19 free-electron masses binds it by roughly 0.029 eV. No negative state was found to be stable in the gap.", "Counting from the valence-band top, the study from r²SCAN's energies, in the same gap, has (+2/+1) shallow, about 0.12 eV from the conduction-band bottom by a hydrogen-like model; (+1/0) shallow, about 0.029 eV from the conduction-band bottom by a hydrogen-like model.", "At a charge of +2, it has 4 O at 2.22 Å.", "No run was made at a negative charge, since the search stops where PBEsol shows no level of the defect's own for more electrons, so such a state isn't ruled out.", "The remaining notes are on the crystal's structure and ground state.", "Another structure of this formula, one built by analogy with a form of CaCd₃O₄, in space group Cmmm, lies 49 meV per atom below the crystal."], "on_the_method": {"known_error": "This sort of defect wasn't checked systematically, but donors' levels deeper than 0.1 eV were 0.3 eV from measured ones on average, and anion vacancies' 0.5 eV."}}, "run_times": {"this_property": ["Our DFT code, r²SCAN single point (8 atoms, 5×5×5 k-mesh): 4 s on 4 vCPUs (AMD EPYC 9R45).", "Our DFT code, HSE06 single point (8 atoms, 128 k-points): 15 s on 16 vCPUs (AMD EPYC).", "Our DFT code, HSE06 single point with band energies (8 atoms, 128 k-points, bands at 1 k-point): 24 s on 16 vCPUs (AMD EPYC).", "Our DFT code, r²SCAN single point with band energies (8 atoms, 256 k-points, bands at 4 k-points): 8 s on 4 vCPUs (AMD EPYC).", "Our DFT code, r²SCAN DFPT Γ-point phonons, permittivity and Born charges with their ground state (8 atoms, 256 k-points, further k-points of its own for the field's response): 47 s on 16 vCPUs (AMD EPYC).", "pydefect, finite-size charge corrections, 7 runs: 2 to 3 s each on 4 vCPUs, summing to 17 s.", "Its runs, timed or not, include those on the perfect crystal, and the semilocal search for the defect's structures."]}}